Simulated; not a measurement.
{"formula": "CaZnGe2N4", "space_group": "I-4", "property": "phonon spectrum", "method": {"name": "harmonic phonons by finite displacements in r²SCAN", "program": "The DFT code for the forces and phonopy 4.13 for the interpolation, with our own scripts for the force constants and sums", "known_error": "In our tests of r²SCAN on insulators without moments, the highest optical frequency at Γ, without any longitudinal shift, was typically 1.3% from the measured one (91 crystals) and the entropy at 298 K 1.2% (62), with nine in ten within about 6 and 4%, but one soft polar mode was 30% too low."}, "notes": ["The force constants are from frozen waves at 4 distinct wavevectors, on a superlattice that is at least 9 Å across.", "The LO–TO splitting is from Born charges and ε∞ found by perturbation theory with r²SCAN.", "The optical frequencies at Γ are without the shift of the longitudinal modes.", "On a superlattice under 10 Å across the displacements may be off by 5% or more, since it has few of the long waves on which they rest.", "The sums over the modes are given whether or not the crystal survives to each temperature, and leave out anharmonicity and thermal expansion.", "An instability between the calculated wavevectors could be missed, as could a weak one to a uniform strain.", "The Debye temperature is that of a Debye spectrum with the same mean frequency, and can lie far from the usual one, which rests on the sound waves.", "The dispersion's lines are in the reciprocal axes of the conventional cell, and run from Γ up to the wave that doubles the primitive cell. A point with * is interpolated, which is least sure for the lowest branches, and can make a real mode imaginary. At ζ = 0 the longitudinal modes have their shift for that direction. On a superlattice under 10 Å across, a low mode with * can be off by half or more, as one was in our test of HfVGe.", "Wavevectors q are in the reciprocal axes of the conventional cell.", "The remaining notes are on the crystal's structure and ground state.", "The gap in r²SCAN is typically 20 to 30% too narrow, by our tests."], "values": {"has_imaginary_modes": false, "highest_frequency_cm-1": 803, "optical_frequencies_at_gamma_cm-1": [162, 180, 180, 203, 244, 244, 292, 292, 325, 400, 400, 420, 458, 561, 561, 572, 605, 733, 733, 742, 775], "highest_longitudinal_frequency_at_gamma_cm-1": 803, "frequencies_at_zone_boundary_cm-1": {"q = (1/2, 0, 1/2)": [71, 109, 132, 143, 154, 178, 224, 240, 255, 257, 289, 307, 383, 418, 443, 452, 551, 584, 600, 645, 725, 736, 783, 790], "q = (1/2, 1/2, 0)": [72, 111, 138, 146, 153, 179, 184, 203, 240, 287, 288, 345, 391, 409, 441, 455, 557, 557, 605, 637, 698, 749, 781, 786], "q = (0, 0, 1)": [118, 118, 129, 145, 158, 158, 193, 193, 220, 222, 305, 305, 422, 422, 437, 521, 590, 591, 591, 608, 721, 721, 791, 791]}, "dispersion_cm-1": {"(ζ, 0, 0)": {"ζ = 0": [0, 0, 0, 162, 180, 187, 203, 244, 247, 292, 297, 325, 400, 412, 420, 458, 561, 572, 605, 662, 733, 742, 775, 798], "ζ = 1/4*": [47, 71, 114, 147, 154, 181, 206, 245, 254, 280, 293, 323, 391, 415, 432, 449, 562, 566, 604, 661, 733, 739, 776, 795], "ζ = 1/2*": [54, 121, 127, 141, 170, 183, 205, 241, 244, 259, 297, 307, 385, 418, 436, 458, 555, 573, 600, 655, 729, 731, 781, 791], "ζ = 3/4*": [73, 128, 132, 145, 171, 176, 186, 202, 234, 257, 295, 306, 405, 415, 440, 494, 563, 589, 596, 634, 724, 725, 786, 793], "ζ = 1": [118, 118, 129, 145, 158, 158, 193, 193, 220, 222, 305, 305, 422, 422, 437, 521, 590, 591, 591, 608, 721, 721, 791, 791]}, "(ζ, ζ, 0)": {"ζ = 0": [0, 0, 0, 162, 180, 187, 203, 244, 247, 292, 297, 325, 400, 412, 420, 458, 561, 572, 605, 662, 733, 742, 775, 798], "ζ = 1/8*": [49, 55, 74, 154, 163, 186, 203, 244, 254, 284, 294, 326, 402, 404, 430, 453, 561, 568, 605, 660, 728, 744, 775, 797], "ζ = 1/4*": [93, 104, 116, 139, 154, 176, 201, 233, 243, 280, 289, 331, 397, 412, 435, 447, 560, 561, 604, 654, 718, 747, 777, 793], "ζ = 3/8*": [86, 120, 130, 145, 152, 181, 189, 217, 226, 285, 287, 341, 392, 415, 434, 453, 556, 559, 604, 644, 705, 749, 779, 789], "ζ = 1/2": [72, 111, 138, 146, 153, 179, 184, 203, 240, 287, 288, 345, 391, 409, 441, 455, 557, 557, 605, 637, 698, 749, 781, 786]}, "(0, 0, ζ)": {"ζ = 0": [0, 0, 0, 165, 180, 180, 211, 244, 244, 292, 292, 325, 400, 400, 458, 519, 561, 561, 572, 623, 733, 733, 775, 803], "ζ = 1/4*": [45, 45, 56, 164, 175, 175, 203, 235, 235, 297, 297, 315, 403, 403, 458, 516, 565, 565, 575, 621, 732, 732, 776, 802], "ζ = 1/2*": [85, 85, 104, 161, 165, 165, 185, 218, 218, 290, 302, 302, 411, 411, 452, 516, 575, 575, 582, 616, 727, 727, 781, 799], "ζ = 3/4*": [111, 111, 130, 148, 157, 157, 189, 202, 202, 257, 305, 305, 419, 419, 442, 519, 586, 586, 588, 611, 723, 723, 786, 795], "ζ = 1": [118, 118, 129, 145, 158, 158, 193, 193, 220, 222, 305, 305, 422, 422, 437, 521, 590, 591, 591, 608, 721, 721, 791, 791]}}, "density_of_states": {"bin_width_cm-1": 50, "percent_of_modes": [1, 5, 11, 12, 8, 9, 4, 3, 10, 3, 0, 9, 7, 1, 8, 8, 0]}, "mean_frequency_cm-1": 394, "mean_frequency_by_element_cm-1": {"Ca": 239, "Zn": 158, "Ge": 274, "N": 551}, "debye_temperature_of_the_mean_frequency_K": 755, "widest_gap_cm-1": 38, "branch_groups": [{"branches": 12, "range_cm-1": [0, 345], "kinetic_energy_percent": {"Ge": 42, "Zn": 25, "Ca": 20, "N": 13}}, {"branches": 4, "range_cm-1": [383, 521], "kinetic_energy_percent": {"N": 79, "Ca": 12}}, {"branches": 4, "range_cm-1": [551, 662], "kinetic_energy_percent": {"N": 89}}, {"branches": 2, "range_cm-1": [698, 751], "kinetic_energy_percent": {"N": 92}}, {"branches": 2, "range_cm-1": [775, 803], "kinetic_energy_percent": {"N": 94}}], "zero_point_energy_meV_per_atom": 73.2, "vibrational_free_energy_meV_per_atom": {"50 K": 73, "100 K": 72, "200 K": 63, "298 K": 48, "600 K": -34, "1000 K": -196}, "vibrational_entropy_J_per_K_mol_atoms": {"50 K": 1.1, "100 K": 4.4, "200 K": 11.8, "298 K": 18.2, "600 K": 32.7, "1000 K": 44.8}, "isochoric_heat_capacity_J_per_K_mol_atoms": {"50 K": 2.6, "100 K": 7.3, "200 K": 14.1, "298 K": 18.1, "600 K": 22.7, "1000 K": 24.1}, "isochoric_specific_heat_at_298_K_J_per_g_K": 0.473, "mean_on_site_force_constant_N_per_m": {"Ca": 172, "Zn": 111, "Ge": 430, "N": 279}, "rms_displacement_along_one_axis_at_298_K_Å": {"Ca": 0.1, "Zn": 0.085, "Ge": 0.064, "N": 0.079}, "rms_displacement_along_one_axis_at_0_K_Å": {"Ca": 0.05, "Zn": 0.043, "Ge": 0.034, "N": 0.053}, "rms_displacement_by_axis_at_298_K_Å": {"Ca": {"c": 0.14, "perpendicular to c": 0.072}, "Zn": {"c": 0.087, "perpendicular to c": 0.084}, "Ge": {"c": 0.067, "perpendicular to c": 0.062}, "N": {"c": 0.089, "perpendicular to c": 0.074}}}, "structure": {"cell": {"a": 4.967, "c": 8.058}, "sites": [["Ca", "2a", 0, 0, 0], ["Zn", "2c", 0, 0.5, 0.25], ["Ge", "2b", 0, 0, 0.5], ["Ge", "2d", 0, 0.5, 0.75], ["N", "8g", 0.192, 0.2313, 0.6361]], "relaxed_in": "r²SCAN", "starting_structure": "a calculated one from the Open Quantum Materials Database"}, "ground_state": {"method": "r²SCAN", "program": "dft", "energy_above_hull_meV_per_atom": 83, "magnetic_order": "none"}, "notes_on_the_results": {"notes": ["The zone's boundary is listed only where a wave doubles the cell. The softest mode there has 51% of its kinetic energy on Ca, 22% on Ge, 15% on N and 11% on Zn. Ca moves furthest."]}, "run_times": {"this_property": ["r²SCAN single point, 15 runs (8 atoms, 256 k-points): 7 to 27 s each on 4 vCPUs, summing to 4.3 min.", "r²SCAN single point, 44 runs (16 atoms, 128 k-points): 10 to 25 s each on 16 vCPUs (Intel Xeon), summing to 11 min.", "r²SCAN DFPT permittivity and Born charges with their ground state (8 atoms, 144 k-points, further k-points of its own for the field's response): 27 s on 16 vCPUs (Intel Xeon).", "phonopy, phonon spectrum and thermal properties from given force constants (8 atoms): 3 s on 4 vCPUs (AMD EPYC).", "phonopy, phonon density of states from given force constants (8 atoms): 2 s on 4 vCPUs (AMD EPYC).", "phonopy, phonon dispersion from given force constants (8 atoms): 2 s on 4 vCPUs (AMD EPYC).", "Together these used 3.4 vCPU-hours."]}}